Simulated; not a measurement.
{"formula": "VNi5Pt6", "space_group": "Cmmm", "property": "relaxed structure and formation energy", "method": {"name": "r²SCAN", "program": "dft", "known_error": "On magnetic metals in our tests, it missed measured formation enthalpies by 0.08 eV per atom and volumes by 2% on average. Its competing phases and elements may have used any of our builds. Put on one zero, their energies agreed within 0.13 meV per atom in nine of ten, but about one magnetic run in fifty ended in another state."}, "notes": ["A learned potential took the relaxation's first steps, and DFT finished it. No distortion of lower symmetry was looked for, except any that an order of spins or orbitals brings, so the crystal may be unstable against one.", "The values with spin–orbit coupling rest on a further run, with no atom moved and the spins started along c. All the others leave it out.", "The hull is built from a list of measured and predicted phases of these elements, in the same method. Most of those were relaxed by a learned potential and then loosely by DFT, which in a few left the potential's cell as it was.", "In our tests the cohesive energies of 22 transition metals missed by 0.4 eV per atom on average, and a compound carries its elements' errors in proportion.", "The states at the Fermi level are averaged over about 0.1 eV.", "A label such as Ni1 counts that element's sites, in the structure's order.", "The formation energy is relative to bcc V, ferromagnetic fcc Ni and fcc Pt.", "Our list of phases has no other structure of this formula, so none was compared.", "r²SCAN can give a metal moments that are too large, or that the real one lacks, and can choose the wrong order."], "structure": {"cell": {"a": 3.816, "b": 11.453, "c": 7.26}, "sites": [["V", "2a", 0, 0, 0], ["Ni", "2d", 0, 0, 0.5], ["Ni", "4i", 0, 0.3347, 0], ["Ni", "4j", 0, 0.3383, 0.5], ["Pt", "4l", 0, 0.5, 0.2436], ["Pt", "8n", 0, 0.1671, 0.2508]], "relaxed_in": "r²SCAN", "before_relaxation": {"source": "a calculated one from the Alexandria database", "space_group": "Cmmm", "cell": {"a": 3.847, "b": 11.507, "c": 7.338}, "sites": [["V", "2a", 0, 0, 0], ["Ni", "2d", 0, 0, 0.5], ["Ni", "4i", 0, 0.3354, 0], ["Ni", "4j", 0, 0.3372, 0.5], ["Pt", "4l", 0, 0.5, 0.2448], ["Pt", "8n", 0, 0.1669, 0.2498]]}}, "values": {"formation_energy_eV_per_atom": -0.264, "energy_above_hull_meV_per_atom": 0, "cohesive_energy_eV_per_atom": 5.43, "band_gap_eV": 0.0, "states_at_fermi_level_per_eV_per_atom": 0.84, "unenhanced_sommerfeld_coefficient_mJ_per_K2_per_mol_of_atoms": 1.97, "density_g_per_cm3": 15.85, "volume_Å3_per_atom": 13.22, "magnetic_order": "ferrimagnetic", "kind_of_order_is_decided_in_this_method": true, "net_moment_μB_per_formula_unit": 4.47, "formation_energy_with_spin_orbit_eV_per_atom": -0.256, "band_gap_with_spin_orbit_eV": 0.0, "states_at_fermi_level_with_spin_orbit_per_eV_per_atom": 0.87, "dimensions_of_bonding": 3, "is_polar": false, "nearest_neighbours_Å": {"Ni–Pt": 2.59, "V–Pt": 2.6}, "neighbours": {"V": "8 Pt (4 at 2.60 and 4 at 2.64 Å) and 4 Ni at 2.69 Å [cuboctahedron]", "Ni1": "8 Pt (4 at 2.63 and 4 at 2.67 Å) and 4 Ni at 2.66 Å [cuboctahedron]", "Ni2": "8 Pt (2 at 2.59, 4 at 2.64 and 2 at 2.65 Å), 2 V at 2.69 Å and 2 Ni at 2.72 Å [cuboctahedron]", "Ni3": "8 Pt (6 at 2.63 and 2 at 2.67 Å) and 4 Ni (2 at 2.66 and 2 at 2.78 Å) [cuboctahedron]", "Pt1": "6 Ni (2 at 2.59, 2 at 2.63 and 2 at 2.67 Å), 2 V at 2.60 Å and 4 Pt at 2.70 Å [cuboctahedron]", "Pt2": "7 Ni at 2.63 to 2.67 Å, 1 V at 2.64 Å and 4 Pt (2 at 2.69 and 2 at 2.70 Å) [cuboctahedron]"}, "shortest_distances_of_other_pairs_Å": {"V–V": 3.82}, "lowest_mixture_of_other_formulas": [{"formula": "NiPt", "space_group": "P4/mmm", "share_of_atoms": 0.667, "formation_energy_eV_per_atom": -0.132, "structure_is_from": "the Materials Project"}, {"formula": "VNiPt2", "space_group": "Pmmn", "share_of_atoms": 0.333, "formation_energy_eV_per_atom": -0.498, "structure_is_from": "Alexandria"}], "energy_above_that_mixture_meV_per_atom": -10}, "notes_on_the_results": {"notes": ["The relaxed crystal is itself among the listed phases, one from Alexandria."]}, "run_times": {"relaxation_and_ground_state": ["The learned potential PET-OMat, first guess at the structure, which DFT may not use (12 atoms): 10 s on 4 vCPUs (AMD EPYC).", "r²SCAN single point (12 atoms, 72 k-points, spin-polarised): 62 s on 4 vCPUs (Intel Xeon 6975P-C).", "r²SCAN single point, 4 runs (12 atoms, 300 k-points, spin-polarised, light settings): 46 s to 4.8 min each on 16 vCPUs (AMD EPYC), summing to 11 min.", "r²SCAN relaxation, 3 runs (spin-polarised): from 15 s (12 atoms, 240 k-points, 5 steps) to 2.0 min (24 atoms, 280 k-points, 4 steps) on 16 vCPUs (AMD EPYC), summing to 3.7 min.", "r²SCAN single point (12 atoms, 300 k-points, light settings): 16 s on 4 vCPUs (AMD EPYC).", "r²SCAN single point, 41 runs (spin-polarised): from 11 s (12 atoms, 300 k-points, light settings) to 92 s (24 atoms, 280 k-points) on 16 vCPUs (AMD EPYC), summing to 24 min.", "r²SCAN single point with band energies (12 atoms, 540 k-points, bands at 244 k-points, spin-polarised): 4 s on one H100 GPU.", "r²SCAN single point with density of states (12 atoms, 108 k-points, 864-point k-mesh for the density of states, spin-polarised): 84 s on 4 vCPUs (Intel Xeon Platinum 8488C).", "r²SCAN+SOC single point with density of states (12 atoms, 108 k-points, 864-point k-mesh for the density of states): 6 s on one H100 GPU.", "Together these used 11 vCPU-hours and 10 s of an H100."]}}